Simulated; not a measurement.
{"formula": "Sr2Sn3Bi3", "space_group": "P-62m", "property": "electric field gradients and quadrupole couplings", "method": {"name": "r²SCAN+rVV10", "program": "dft", "known_error": "In our tests on 74 crystals, 83 quadrupole couplings of various elements lay typically 10% from the measured ones, and within 25% four times in five, though small ones can be far off."}, "notes": ["The gradients are for atoms at rest. Vzz is the tensor's principal value of largest size. A coupling is the size of eQVzz/h, for the isotope's tabulated quadrupole moment Q (Stone, IAEA, INDC(NDS)-0833, 2021, and for Bi arXiv:2503.19488). The gradients are calculated with harder PAW data than usual, which can change the gradients at elements other than Bi by about a tenth.", "Spin–orbit coupling is left out, which can move the gradients at and beside Sn and Bi. In our tests it moved some heavy elements' by next to nothing, and Bi's in Bi₂Se₃ by over half."], "caution": "Some of these results are doubtful; see the notes after them.", "values": {"sites": {"Sr": {"Vzz_1e21_V_per_m2": 0.21, "asymmetry": 0.0, "isotope": "87Sr", "quadrupole_coupling_size_MHz": 1.52, "highest_NQR_line_MHz": 0.254}, "Sn": {"Vzz_1e21_V_per_m2": -10.3, "asymmetry": 0.34}, "Bi": {"Vzz_1e21_V_per_m2": -27.2, "asymmetry": 0.31, "Vzz_axis": "at right angles to c", "isotope": "209Bi", "quadrupole_coupling_size_MHz": 277, "highest_NQR_line_MHz": 45.8}}}, "structure": {"cell": {"a": 8.362, "c": 4.294}, "sites": [["Sr", "2c", "1/3", "2/3", 0], ["Sn", "3f", 0.2093, 0, 0], ["Bi", "3g", 0.6671, 0, 0.5]], "relaxed_in": "r²SCAN+rVV10", "starting_structure": "a calculated one from the Alexandria database"}, "ground_state": {"method": "r²SCAN+rVV10", "program": "dft", "energy_above_hull_meV_per_atom": 107, "magnetic_order": "none"}, "notes_on_the_results": {"notes": ["By Löwdin's projections, Bi's p orbital along the axis of Vzz holds 1.25 electrons, and the two across it 1.12 each on average. These counts move charge from anions to cations, so they compare only between sites with like neighbours, and to about 0.03 electron. In our tests an imbalance of under 0.2 electron followed the gradient poorly.", "At Sr and Sn, a coarser mesh of k-points may change the gradient by up to a quarter, or by 0.04 × 10²¹ V/m² where it is small.", "The remaining notes are on the crystal's structure and ground state.", "Spin–orbit coupling takes the ground state's density of states at the Fermi level from 0.37 to 0.47 per eV per atom."]}, "run_times": {"this_property": ["r²SCAN+rVV10 single point with electric field gradients, 2 runs (8 atoms, 800 eV cutoff): 31 s (960 k-points) and 54 s (1,900 k-points) on 16 vCPUs (AMD EPYC).", "r²SCAN+rVV10 single point (8 atoms, 432 k-points): 41 s on 4 vCPUs (Intel Xeon).", "Together these used 25 vCPU-minutes."]}}